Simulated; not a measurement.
{"formula": "BaSn2O2(OH)2", "space_group": "P2_1/m", "property": "Seebeck coefficient against doping and temperature", "of": {"carriers": "electrons"}, "method": {"name": "Boltzmann equation at a constant relaxation time, on r²SCAN's bands with spin–orbit coupling and without rVV10", "program": "The DFT code and BoltzTraP2 26.3.1", "known_error": "In our only tests with gaps over 1 eV in r²SCAN, on three oxides and TiCoSb, whose gaps reach 2.2 eV, it fell short of all 14 measured coefficients, typically by a third."}, "notes": ["BoltzTraP2 interpolated the bands from 351 k-points that symmetry leaves distinct, and misses further points near the edges by about 1 meV.", "Each mass is that of one parabolic band with as many electrons and the same conductivity or Seebeck coefficient.", "The values without an axis are for grains of all orientations side by side. In so low a symmetry the axes are the conductivity's principal ones, which are found anew at each doping and temperature.", "While one sign of carrier conducts, the coefficient depends on how the relaxation time changes with energy, and not on its length. The second set of values has scattering in proportion to the density of states, which in doped crystals missed measurements by more, nearly always falling short, and sometimes had the wrong sign.", "The highest power factor is sought among the dopings of 10¹⁷ to 10²¹ per cm³ that give the coefficient the carriers' own sign, and leave the Fermi level within 0.5 eV of the gap.", "Doping only moves the Fermi level in the static crystal's bands, which is crude at 10²¹ per cm³. Phonon drag and polarons are left out, and whether the crystal can be so doped or so heated isn't calculated.", "The remaining notes are on the crystal's structure and ground state.", "The gap in r²SCAN+rVV10 is typically 20 to 30% too narrow, by our tests."], "structure": {"cell": {"a": 7.181, "b": 5.731, "c": 7.514, "beta": 108.46}, "sites": [["Ba", "2e", 0.191, 0.25, 0.4351], ["Sn", "2e", 0.0873, 0.25, 0.8927], ["Sn", "2e", 0.6475, 0.25, 0.1425], ["O", "2e", 0.5289, 0.25, 0.3593], ["O", "2e", 0.7942, 0.25, 0.7081], ["O", "4f", 0.1466, 0.5013, 0.7247], ["H", "2e", 0.6348, 0.25, 0.4805], ["H", "2e", 0.7042, 0.25, 0.7808]], "relaxed_in": "r²SCAN+rVV10", "starting_structure": "a measured one from the Crystallography Open Database"}, "values": {"net_doping_per_cm3": [1e+18, 1e+19, 1e+20, 1e+21], "seebeck_coefficient_microvolt_per_K": {"300 K": [-530, -334, -154, -47], "600 K": [-629, -431, -240, -91], "900 K": [-688, -490, -296, -127]}, "seebeck_coefficient_with_scattering_by_density_of_states_microvolt_per_K": {"300 K": [-475, -280, -108, -19], "600 K": [-567, -369, -181, -45], "900 K": [-623, -425, -232, -78]}, "seebeck_coefficient_by_axis_microvolt_per_K": {"best conducting": {"300 K": [-534, -338, -158, -51], "600 K": [-636, -439, -248, -98], "900 K": [-698, -500, -305, -135]}, "second": {"300 K": [-525, -328, -146, -53], "600 K": [-621, -424, -233, -102], "900 K": [-688, -490, -298, -139]}, "third": {"300 K": [-529, -332, -152, -34], "600 K": [-622, -424, -232, -60], "900 K": [-666, -468, -272, -82]}}, "conductivity_over_relaxation_time_1e18_per_ohm_m_s": {"300 K": [0.035, 0.35, 3.4, 30], "600 K": [0.033, 0.33, 3.2, 29], "900 K": [0.031, 0.31, 3.0, 28]}, "conductivity_over_relaxation_time_by_axis_1e18_per_ohm_m_s": {"best conducting": {"300 K": [0.05, 0.5, 5.0, 49], "600 K": [0.049, 0.49, 4.9, 47], "900 K": [0.048, 0.48, 4.8, 46]}, "second": {"300 K": [0.03, 0.3, 2.8, 21], "600 K": [0.026, 0.26, 2.5, 22], "900 K": [0.024, 0.24, 2.4, 22]}, "third": {"300 K": [0.025, 0.25, 2.5, 21], "600 K": [0.023, 0.23, 2.3, 18], "900 K": [0.02, 0.2, 2.0, 15]}}, "fermi_level_above_the_conduction_band_bottom_eV": {"300 K": [-0.09, -0.03, 0.05, 0.24], "600 K": [-0.25, -0.12, 0.01, 0.22], "900 K": [-0.42, -0.24, -0.05, 0.2]}, "conductivity_mass_in_electron_masses": {"300 K": [0.81, 0.81, 0.82, 0.94], "600 K": [0.85, 0.85, 0.87, 0.98], "900 K": [0.91, 0.91, 0.92, 1.0]}, "seebeck_mass_in_electron_masses": {"300 K": [1.3, 1.3, 1.4, 1.6], "600 K": [1.4, 1.4, 1.5, 1.6], "900 K": [1.5, 1.5, 1.5, 1.6]}, "highest_power_factor_over_relaxation_time_1e10_W_per_m_K2_s": {"300 K": 8.3, "600 K": 25, "900 K": 44}, "doping_at_that_power_factor_per_cm3": {"300 K": 2e+20, "600 K": 5e+20, "900 K": 8e+20}, "seebeck_coefficient_at_that_power_factor_microvolt_per_K": {"300 K": -120, "600 K": -124, "900 K": -141}, "gap_of_these_bands_eV": 2.23}, "ground_state": {"method": "r²SCAN+rVV10", "program": "dft", "energy_above_hull_meV_per_atom": 30, "magnetic_order": "none"}, "notes_on_the_results": {"notes": ["The bands have a gap of 2.23 eV, against a gap of 2.24 eV without spin–orbit coupling.", "Within 0.3 eV of their bottom, the conduction bands have minima at a point near k = (0, 0.36, 0.5) (2 valleys) and at Γ (one valley, 0.27 eV higher). Here k is in the reciprocal axes of the conventional cell. Valleys with a barrier of under 15 meV between them count as one.", "The remaining notes are on the crystal's structure and ground state.", "The crystal's relaxation began in space group P2_1 with 18 atoms in the primitive cell, and ended within 0.03 Å of the higher symmetry of space group P2_1/m."]}, "run_times": {"this_property": ["r²SCAN single point (18 atoms, 36 k-points): 29 s on 4 vCPUs (AMD EPYC).", "r²SCAN single point (18 atoms, 150 k-points): 12 s on 16 vCPUs (AMD EPYC).", "r²SCAN single point with band energies, 2 runs (18 atoms, 36 k-points): 11 s (bands at 47 k-points) and 18 s (bands at 93 k-points) on 16 vCPUs (AMD EPYC).", "r²SCAN single point with band energies (18 atoms, 36 k-points, bands at 27 k-points): 45 s on 4 vCPUs (AMD EPYC).", "r²SCAN+SOC single point with band energies, 3 runs (18 atoms, 36 k-points): from 34 s (bands at 48 k-points) to 2.2 min (bands at 242 k-points) on 16 vCPUs (AMD EPYC), summing to 3.9 min.", "BoltzTraP2, band interpolation and Boltzmann transport (18 atoms, 8 bands, 351 irreducible k-points): 5 s on 4 vCPUs (Intel Xeon).", "BoltzTraP2, band interpolation and search for valleys (18 atoms, 8 bands, 351 irreducible k-points): 4 s on 4 vCPUs (Intel Xeon).", "Together these used 79 vCPU-minutes."]}}